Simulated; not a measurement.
{"formula": "CeIr2", "space_group": "Fd-3m", "property": "electric field gradients and quadrupole couplings", "method": {"name": "r²SCAN", "program": "dft", "known_error": "These runs use the DFT code's usual PAW data, as the ground state did."}, "notes": ["The gradients are for atoms at rest. Vzz is the tensor's principal value of largest size. A coupling is the size of eQVzz/h, for the isotope's tabulated quadrupole moment Q (Stone, IAEA, INDC(NDS)-0833, 2021).", "Spin–orbit coupling is left out, which can move the gradients at and beside Ce and Ir. In our tests it moved some heavy elements' by next to nothing, and Bi's in Bi₂Se₃ by over half.", "The gradients are those of the magnetic state, whose order, uneven filling of the orbitals or slight distortion can give a site a gradient or an asymmetry that the structure's symmetry forbids. Where it makes a site's atoms differ, the largest is given. An NQR line leaves out the hyperfine field of that order, which would split it.", "The remaining notes are on the crystal's structure and ground state.", "r²SCAN leaves the 4f electron of trivalent Ce at the Fermi level, which can make an insulator a metal. A partly filled 4f shell has several states in r²SCAN, and a calculation can end in one that is up to 0.1 eV per atom above the lowest."], "caution": "The crystal's structure or ground state is in some doubt; see the notes after the results.", "structure": {"origin_choice": 2, "cell": {"a": 7.584}, "sites": [["Ce", "8a", 0.125, 0.125, 0.125], ["Ir", "16d", 0.5, 0.5, 0.5]], "relaxed_in": "r²SCAN", "starting_structure": "a calculated one from the Materials Project"}, "values": {"sites": {"Ce": {"Vzz_1e21_V_per_m2": 0.0}, "Ir": {"Vzz_1e21_V_per_m2": -24.0, "asymmetry": 0.0, "Vzz_axis": "along ⟨111⟩", "isotope": "191Ir", "quadrupole_coupling_size_MHz": 473, "highest_NQR_line_MHz": 237}}}, "ground_state": {"method": "r²SCAN", "program": "dft", "energy_above_hull_meV_per_atom": 0, "magnetic_order": "ferromagnetic", "kind_of_order_is_decided_in_this_method": false}, "notes_on_the_results": {"notes": ["Among the atoms of Ir, Vzz lies along 4 different directions.", "By Löwdin's projections in the DFT code, Ir's d orbitals hold 7.92 electrons, and dxy + dx²−y² − (dxz + dyz)/2 − dz² is +0.20, with z along the axis of Vzz. These counts move charge from anions to cations, so they compare only between sites with like neighbours, and to about 0.03 electron. A positive imbalance makes Vzz more positive, but uneven p orbitals, which aren't counted, often outweigh it.", "The gradient at Ir is less sure than the known error says.", "The remaining notes are on the crystal's structure and ground state.", "The magnetic order is undecided, since the lowest states are too close to rank with confidence. DFT often gives a metal weak moments that the real one lacks, so this one's may not be real."]}, "run_times": {"this_property": ["r²SCAN single point with electric field gradients (6 atoms, 15×15×15 k-mesh, spin-polarised): 3.2 min on 4 vCPUs (Intel Xeon).", "r²SCAN single point with electric field gradients on a coarser k-mesh as a check (6 atoms, 12×12×12 k-mesh, spin-polarised): 68 s on 4 vCPUs (Intel Xeon).", "r²SCAN single point (6 atoms, 9×9×9 k-mesh, spin-polarised): 1.8 min on 4 vCPUs (AMD EPYC).", "Together these used 25 vCPU-minutes."]}}